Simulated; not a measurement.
{"material": "amorphous Si₅₈N₃₃O₉ at 2.595 g/cm³", "nominal_atomic_percent": {"N": 33.0, "O": 9.0, "Si": 58.0}, "how_its_cells_were_made": "Learned potentials (NEPs) cooled 6 melts of about 100 atoms (starting temperature 3400 to 4100 K) at 6.3 to 24 K/ps, at the stated density. Of several coolings of each, the amorphous one of lowest energy was annealed by the learned potential PET-MAD. The amorphous ones were 6 from NEP89. VASP, in r²SCAN+rVV10 without spin, then relaxed each glass's atoms at 0 K. Springs hindered gas molecules from forming while it was hot. The density is an input. So fast a quench leaves far more dangling bonds than a real film has, and the composition may really crystallise or unmix.", "cell": "Number 6 of 6. One cell's values scatter about the glass's.", "atoms_in_the_cell": {"N": 34, "O": 9, "Si": 59}, "structure": {"method": "A learned potential's quench, last relaxed in r²SCAN+rVV10 by our DFT code.", "cubic_cell_side_angstrom": 11.337, "positions_angstrom": {"N": [[2.36, 3.29, 7.64], [4.94, 0.69, 8.33], [10.64, 0.4, 3.8], [0.94, 1.86, 5.64], [9.42, 5.56, 6.78], [5.27, 7.52, 5.58], [7.92, 0.48, 8.38], [0.93, 4.98, 9.39], [6.63, 5.59, 7.04], [11.32, 7.91, 6.83], [10.86, 3.38, 7.5], [10.26, 8.97, 4.37], [11.03, 7.35, 9.45], [2.32, 0.58, 3.57], [8.06, 3.25, 7.71], [3.67, 4.86, 9.56], [8.65, 2.56, 3.04], [8.18, 11.25, 4.19], [8.0, 7.33, 5.05], [2.32, 0.48, 7.75], [6.61, 1.28, 6.12], [9.39, 4.97, 9.52], [5.24, 3.31, 7.74], [6.28, 9.76, 5.49], [5.32, 0.41, 3.8], [0.94, 5.41, 6.48], [0.84, 10.5, 5.8], [3.33, 9.42, 6.1], [3.81, 1.7, 5.84], [9.34, 1.83, 5.82], [7.7, 4.57, 4.72], [3.78, 5.49, 6.81], [10.64, 3.78, 4.44], [1.84, 9.22, 8.37]], "O": [[9.98, 9.94, 8.9], [10.33, 1.14, 9.63], [9.17, 9.99, 2.11], [9.58, 2.45, 0.44], [8.64, 10.93, 10.91], [0.93, 2.18, 11.12], [10.31, 8.99, 0.03], [8.38, 8.14, 9.87], [10.87, 0.18, 0.72]], "Si": [[3.27, 9.42, 9.46], [8.06, 1.65, 7.02], [5.37, 0.35, 11.27], [10.82, 2.73, 5.89], [8.24, 2.81, 1.34], [4.73, 3.09, 2.89], [0.47, 4.09, 3.15], [2.29, 1.84, 6.72], [5.73, 5.83, 1.97], [10.79, 1.54, 11.15], [5.82, 2.47, 0.69], [4.99, 9.02, 6.44], [9.58, 7.36, 4.27], [3.79, 4.2, 7.96], [7.95, 5.81, 5.94], [7.66, 5.25, 10.01], [2.09, 10.29, 7.02], [3.64, 4.88, 1.6], [5.15, 1.71, 6.96], [6.56, 8.24, 4.65], [0.98, 7.75, 8.3], [2.76, 0.07, 1.82], [6.03, 4.74, 4.1], [5.57, 8.72, 2.51], [0.32, 8.91, 5.42], [2.54, 8.19, 5.03], [9.91, 8.59, 9.84], [5.51, 9.02, 8.68], [5.07, 10.99, 2.2], [3.08, 7.93, 11.22], [3.86, 1.3, 4.15], [6.6, 11.33, 4.9], [6.32, 11.25, 9.1], [3.37, 0.4, 9.22], [9.74, 10.35, 0.66], [1.77, 9.21, 1.46], [2.45, 5.91, 5.77], [0.95, 4.25, 7.83], [0.86, 0.45, 4.59], [1.9, 6.33, 2.41], [0.01, 5.52, 1.22], [5.25, 5.89, 6.03], [10.88, 5.72, 10.09], [2.57, 1.63, 11.12], [9.59, 10.36, 3.64], [2.36, 6.11, 9.6], [9.04, 4.13, 3.71], [2.63, 4.42, 3.8], [5.45, 7.66, 0.48], [9.17, 1.33, 4.17], [3.87, 3.69, 10.95], [10.82, 6.38, 6.15], [6.86, 7.49, 9.89], [7.69, 5.03, 1.0], [6.68, 4.19, 8.1], [9.21, 11.31, 9.38], [9.37, 6.05, 2.33], [3.26, 8.24, 2.9], [9.44, 4.24, 7.94]]}}, "density": {"method": "It's an input.", "g_per_cm3": 2.59}, "pressure": {"method": "The static pressure at that density, in r²SCAN+rVV10 by our DFT code.", "known_error": "It was within 1.5 GPa of VASP's in 19 films. It depends on the quench, and isn't a prediction of a deposited film's stress.", "gpa": -2.1}, "thermal_conductivity": {"method": "Calculated by the harmonic theory of Allen and Feldman, in r²SCAN+rVV10 without spin, by our plane-wave PAW DFT code. That relaxed the cell's atoms again at its volume, to 0.003 eV/Å, and found its force constants by perturbation theory, at 500 eV and the k-point (¼, ¼, ¼). They were interpolated to 4×4×4 wavevectors, with the long-ranged forces of the Born charges. A mode's diffusivity sums its couplings to the others by the heat flux, and we gave that sum's delta function a Gaussian's standard deviation of 1.4 meV, which is four spacings of the lower half of the modes. The modes have Bose–Einstein statistics, and the structure is frozen at every temperature. Anharmonicity, the long free paths of sound waves, any electrons' heat and a film's interfaces are left out.", "known_error": "It failed its check, and can read far too low. For 17 films of silicon nitride, silicon and carbon at room temperature, it gave a median 0.7 of the measured value, and 0.4 to 1.0 for eight in ten. It told them apart no better than one constant does. Hydrogenated silicon came out at a third of the measured value, and a bulk diamond-like carbon at under a tenth. Three carbon films read 0.8 to 1.5 at room temperature, and 0.4 to 0.9 at 100 K.", "cautions": ["Some of these results are doubtful; see the notes after them."], "at_300_k_w_per_m_k": 0.933, "along_x_y_and_z_at_300_k_w_per_m_k": [1.12, 0.854, 0.824], "by_temperature_w_per_m_k": {"100 K": 0.423, "150 K": 0.629, "200 K": 0.769, "250 K": 0.866, "300 K": 0.933, "400 K": 1.02, "500 K": 1.07, "600 K": 1.1}, "notes_on_the_results": {"cautions": ["In this cell, halving or doubling the Gaussian changes the value at 100 K by 13%."]}}, "dielectric_response": {"method": "Perturbation theory in r²SCAN+rVV10 by our DFT code, on a shifted 2×2×2 mesh, with the ions' part from the harmonic modes at Γ. One soft mode can dominate that part in a cell.", "known_error": "These weren't checked against measurements, and defect levels in a quenched cell's gap can inflate them. In 16 cells the electronic constant was a median 7% above that of a method in VASP, and the static one 11%.", "electronic_dielectric_constant": 8.03, "static_dielectric_constant": 11.8, "mean_born_charges_e": {"N": -2.99, "O": -2.15, "Si": 2.05}}, "run_times": ["r²SCAN+rVV10 relaxation, perturbation theory with a field and Allen–Feldman sums in our DFT code (102 atoms): 803 s on 16 vCPUs (AMD EPYC)."]}